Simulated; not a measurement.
{"film": "amorphous InGaZnO₄ of low density (5.53 g/cm³)", "defect": "one added H", "method": "Plane-wave PAW DFT in VASP 6.6.1, with the potentials In_d, Ga_d_GW, Zn, O and H, at 450 eV, in a periodic amorphous cell of about 72 metal atoms, made self-consistent at the one k-point (¼, ¼, ¼). Each run begins with a rough one in PBEsol, which in a charged cell gives a BRMIX warning, as it starts from neutral atoms. Every run is a single point at a structure that r²SCAN relaxed in our DFT code, in a cell that a learned potential had quenched. A defect's structure is a minimum from a search about one site. It needn't be the lowest there, nor its charge the stable one. The cell has one defect for about 100 O, and a uniform background cancels any charge. Its O are matched to the perfect film's by the least movement, which also names any vacant site, and a distance from the defect is from the nearest of that site and its H. r²SCAN and LAK are meta-GGAs, and HSE06 is a screened hybrid. A shift is a core electron's binding energy, as XPS sees it, less its element's mean in the perfect cell. An initial-state shift has no hole, and is that of the depth of r²SCAN's 1s level, for the metals too. A shift with the hole comes from the cost in total energy of taking an electron from one atom's O 1s, In 3d, Ga 2p or Zn 2p shell and out of the cell, while the valence electrons relax, without spin, and the atoms and the other core electrons are held. That cost less the 1s level's depth is set against its mean over eight O, or two atoms of that metal, drawn at random from the perfect cell, and the difference is added to the initial-state shift. A defect's cell is aligned with the perfect one on the levels of the half of the atoms that lie furthest from the defect. The atoms described are any hydroxyl's O, the nearest metal to any H on metal and, where electrons are trapped, the nearby metal or pair of metals whose spheres gain most s electrons in r²SCAN. Beside an H, those must also match the metals that hold the electrons in our DFT code. If that leaves no O or no metal, the most changed one is added, which is that within 4 Å whose 1s level the defect moves most, up or down. In, Ga and Zn count as bonded to O within 2.65, 2.35 and 2.5 Å, and to H within 2.45, 2.2 and 2.25, and H to O within 1.3.", "film's_making": "The film is modelled by 8 cubic, periodic and stoichiometric cells of 168 atoms, with no surface and no hydrogen of their own. A learned potential cooled each from a melt, at 10 K/ps from 1,900 to 700 K, in a swollen box that it then released, which left it less dense, with wider voids. r²SCAN relaxed the cells to zero pressure, though a cube keeps a shear stress of about 1 GPa, and aged them: it put a vacancy (neutral, and +2) or a proton at each O, or a hydride beside each metal atom, relaxed, undid that and relaxed again, and kept any form that was over 0.04 eV lower with no O–O or metal–metal bond. A wider search can still find lower ones. A sputtered or ALD film isn't made so, and its structure may differ.", "known_errors": "An initial-state shift can have the wrong sign beside a defect: in our first 450 or so defects, r²SCAN's hole added 0.4 to 1.0 eV at a hydroxyl, and took 0.3 to 1.0 eV from a metal with trapped electrons, 0.2 ± 0.1 from a hydride's metal and 0.1 ± 0.2 from an O beside a vacancy. Beside a charged defect that was alone, with no free carriers, the shifts would be roughly 0.2 eV higher for each positive charge and lower for each negative one, which can be 100% of them, and that isn't added. The few drawn atoms leave the zero of the shifts with a hole unsure by about 0.04 eV, or 8% of a shift of 0.5 eV. In five defects' cells, a cutoff of 600 eV or four k-points moved r²SCAN's shifts by at most 0.01 eV, or 2% of their mean size. Between gases, such shifts were within about 5% of those of PySCF with all electrons, though each metal had only two or three gases. No larger cell was tried, and no second code has repeated a film.", "lab_check": "Against hydroxyls' measured O 1s shifts in eight crystalline hydroxides and oxyhydroxides, r²SCAN's were 14% (0.16 eV) off on average, mostly too small, which passes our bar of 25%. LAK's and HSE06's were 12% off. In amorphous InGaZnO₄, ZnGa₂O₄ and ZnAl₂O₄, seven separations of O 1s from a metal's line, less the same in that metal's own oxide, were 92% (0.23 eV) off in r²SCAN, which misses that bar, though the sources themselves scatter by 0.1 to 0.3 eV. The shifts of metal–metal bonds in GaSe and InSe had the right sign and were 33% too small, but are too few for a test. No shift at a vacancy or a hydride was checked.", "series": "XPS shifts: added H atoms in amorphous InGaZnO₄ of low density (5.53 g/cm³)", "cell": {"name": "cell 8, site 88", "atoms_with_no_defect": "In24 Ga24 Zn24 O96", "side_Å": 13.19, "film's_density_g/cm³": 5.53}, "charge": "+1", "hydrogen_is": "a hydroxyl", "atoms_within_4_Å_of_the_defect_or_described_below,_by_their_numbers_in_this_cell,_xyz_in_Å": "H 168: 0.00 0.00 0.00; O 86: 0.31 0.93 0.06; O 141: -1.11 -1.53 0.50; Zn 66: -0.53 1.53 1.91; Ga 47: 2.14 1.21 -0.52; Zn 59: -0.83 2.01 -1.31; Ga 33: -0.17 -1.70 2.03; O 105: 0.35 -0.01 2.90; Zn 62: -0.67 -2.78 -1.00; O 88: 1.53 -2.16 1.56; O 73: -0.47 1.04 -2.93; O 92: -2.33 0.72 1.99; O 156: 3.12 -0.05 0.40; O 143: 2.28 1.18 -2.31; Zn 54: -3.00 -1.45 1.13; O 113: -1.81 -1.85 -2.39; O 95: -2.65 2.15 -0.93; O 130: 1.21 -3.15 -1.14; In 9: 2.65 -0.59 2.40; Ga 30: -3.39 1.47 0.59; O 107: 0.27 3.61 -1.11; O 163: -1.12 3.29 1.54; Ga 24: -1.58 -0.31 -3.45; O 104: 3.01 2.61 0.25", "atoms": [{"line": "O 1s of atom 86", "is": "a hydroxyl's O", "neighbours_(and_how_many_O_each_metal_has)": "Ga at 1.94 Å (4 O), Zn at 2.08 Å (4 O), Zn at 2.11 Å (4 O); H at 0.986 Å", "from_the_defect_Å": 0.99, "in_the_perfect_film": "Ga at 1.81 Å (4 O), Zn at 1.93 Å (4 O), Zn at 1.93 Å (4 O)", "moved_from_there_Å": 0.12, "initial-state_shift_in_r²SCAN_eV": 1.89, "of_which_the_change_from_the_perfect_film_eV": 2.06, "shift_with_the_hole_eV": {"r²SCAN": 2.53, "LAK": 2.65, "HSE06": 2.59}}, {"line": "Ga 2p of atom 47", "is": "the most changed metal within 4 Å", "neighbours": "O at 1.79, 1.82, 1.85 and 1.94 Å; nearest metal Ga at 3.01 Å", "from_the_defect_Å": 2.51, "in_the_perfect_film": "O at 1.81, 1.82, 1.83 and 1.90 Å; nearest metal Zn at 2.96 Å", "moved_from_there_Å": 0.1, "initial-state_shift_in_r²SCAN_eV": 0.41, "of_which_the_change_from_the_perfect_film_eV": 0.66, "shift_with_the_hole_eV": {"r²SCAN": 0.45, "LAK": 0.46, "HSE06": 0.46}}], "other_atoms_within_4_Å": {"columns": "the atom (and its neighbours), its distance from the defect in Å, its initial-state shift in r²SCAN, and the change in that from the perfect film, in eV", "rows": ["O 141 (GaZn2) 1.96 0.41 0.51", "Zn 66 (4 O) 2.50 0.88 0.58", "Zn 59 (4 O) 2.54 0.46 0.52", "Ga 33 (4 O) 2.65 0.36 0.26", "O 105 (InGa2Zn) 2.92 1.36 0.21", "Zn 62 (4 O) 3.03 0.15 0.19", "O 88 (InGa2) 3.08 0.13 0.07", "O 73 (Ga2Zn) 3.14 0.53 0.19", "O 92 (Ga2Zn2, was Ga2Zn) 3.15 0.40 0.17", "O 156 (In2Ga, was In2Ga2) 3.15 0.38 0.05", "O 143 (Ga2Zn) 3.45 0.23 0.22", "Zn 54 (5 O, was 4 O) 3.52 0.01 0.18", "O 113 (GaZn3) 3.52 0.69 0.03", "O 95 (InGaZn) 3.54 0.06 0.15", "O 130 (InGaZn) 3.56 -0.09 0.06", "In 9 (5 O) 3.63 0.50 0.11", "Ga 30 (4 O) 3.74 -0.08 0.10", "O 107 (Ga2Zn) 3.79 0.70 0.38", "O 163 (GaZn3) 3.80 0.09 0.13", "Ga 24 (4 O) 3.81 0.21 0.05", "O 104 (InGa2) 4.00 0.36 0.38"]}, "initial-state_shifts_in_r²SCAN_of_the_cell's_95_O_other_than_a_hydroxyl's": {"mean_change_from_the_perfect_film_of_the_13_within_4_Å_eV": 0.2, "greatest_eV": {"here": 1.36, "at_the_same_sites_in_the_perfect_film": 1.15}, "number_over_+0.8_eV": {"here": 3, "at_the_same_sites_in_the_perfect_film": 2}}, "rough_addition_to_the_shifts_beside_the_defect_if_it_were_alone,_with_no_background_or_free_carriers,_as_a_point_charge_in_the_film's_calculated_static_permittivity_eV": 0.23, "mean_seconds_for_one_hole_on_16_vCPUs,_with_the_last_two_starting_from_r²SCAN's_orbitals": {"the start in PBEsol": 303, "r²SCAN": 500, "LAK": 611, "HSE06": 2794}, "run_times": ["r²SCAN ground state, with core levels and field gradients, in VASP, 2 runs (168 to 169 atoms): 898 to 925 s each on 16 vCPUs (AMD EPYC).", "single points with a core hole in r²SCAN, then LAK, then HSE06, in VASP, 2 runs (169 atoms): 3,837 to 4,584 s each on 16 vCPUs (AMD EPYC, Intel Xeon).", "LAK ground state, with core levels and field gradients, in VASP (169 atoms): 992 s on 16 vCPUs (Intel Xeon).", "HSE06 ground state, with core levels and field gradients, in VASP (169 atoms): 3,245 s on 16 vCPUs (AMD EPYC)."]}